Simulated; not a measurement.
{"formula": "Ra2CmF8", "space_group": "C2/m", "property": "effective masses", "method": {"name": "r²SCAN without spin–orbit coupling or phonons, as the bare bands' conductivity masses, averaged over each edge's carriers at 300 K", "program": "The DFT code and BoltzTraP2 26.3.1"}, "notes": ["A carrier's mass is the harmonic mean over directions.", "The distance to the next band is the least at one k-point, among the states within 0.1 eV of the edge.", "A density-of-states mass is that of one band with both spins which would hold as many carriers.", "The moments are held in their order, which a real crystal may have lost at 300 K. Another order, even of nearly the same energy, can halve or double a heavy mass.", "Values are capped at 50 mₑ. A heavier mass is only rough, and the interpolation's noise can make it far too light.", "In reality an actinide's 5f bands are much changed by spin–orbit coupling and by correlation, which are left out, so the figures for any edge that is made of them are only a rough guide.", "Coordinates of k are in the reciprocal axes of the conventional cell.", "The remaining notes are on the crystal's structure and ground state.", "Nearly all the compounds of Cm and Ra from which the hull is built are copies of like elements' compounds, so a missing competing phase is likelier than usual.", "A partly filled 5f shell has several states in r²SCAN, and a calculation can end in one that is up to 0.1 eV per atom above the lowest, with another gap and another ranking of the magnetic orders.", "The ground state's moments on curium are the spins alone, without the orbital moments that spin–orbit coupling brings. The real moments on curium, and their order, may be quite different, or they may vanish.", "r²SCAN puts the filled 5f levels of curium too high and the empty ones too low, so the real gap may be much wider than r²SCAN's, as it was by 1.5 to 2 eV in our tests of three dioxides.", "r²SCAN can choose the wrong magnetic order, or give one to a crystal that really has none."], "caution": "Some of these results are doubtful; see the notes after them.", "structure": {"cell": {"a": 16.75, "b": 4.244, "c": 5.499, "beta": 107.8}, "sites": [["Ra", "4i", 0.3312, 0, 0.3222], ["Cm", "2a", 0, 0, 0], ["F", "4i", 0.0907, 0, 0.3758], ["F", "4i", 0.119, 0, 0.9257], ["F", "4i", 0.2729, 0, 0.7557], ["F", "4i", 0.4887, 0, 0.2069]], "relaxed_in": "r²SCAN", "starting_structure": "a guess, made by putting other elements into another crystal's structure, with its cell estimated from like compounds, by learned potentials and a fit to DFT's volumes"}, "values": {"electron_mass_mₑ": 6.4, "electron_masses_by_direction_mₑ": {"along b": 3.6, "along c": 5.7, "normal to the bc plane": "over 50"}, "electron_density_of_states_mass_mₑ": 4.6, "effective_density_of_conduction_states_at_300_K_per_cm3": 2.5e+20, "conduction_bottom_at": "zone-boundary point k = (1, 0, −0.5)", "distance_to_the_next_conduction_band_of_its_spin_eV": "over 5", "distance_to_the_conduction_bottom_of_the_other_spin_eV": 2.92, "hole_mass_mₑ": 8.9, "hole_masses_by_direction_mₑ": {"along b": 7.1, "at 9° from [10−1]": 9.4, "at 25° from the normal to the ab plane": 11}, "hole_density_of_states_mass_mₑ": 6.4, "effective_density_of_valence_states_at_300_K_per_cm3": 4e+20, "valence_top_at": "Γ", "distance_to_the_next_valence_band_of_its_spin_eV": 0.09, "distance_to_the_valence_top_of_the_other_spin_eV": 0.33}, "ground_state": {"method": "r²SCAN", "program": "dft", "energy_above_hull_meV_per_atom": 1, "magnetic_order": "ferromagnetic", "kind_of_order_is_decided_in_this_method": false}, "notes_on_the_results": {"notes": ["Electrons, whose edge lies at the zone-boundary point k = (1, 0, −0.5): 3.63 mₑ along b, 5.73 along c and 66 normal to the bc plane, with a harmonic mean of 6.45. Their density-of-states mass, that of one band with both spins which would hold as many carriers as all their valleys do, is 4.61 mₑ. At the edge's own wavevector, the next band of its spin lies 7.40 eV higher. Among the states within 0.1 eV of the edge, that vertical distance falls to about 6.65 eV. The other spin's edge lies about 2.92 eV higher.", "HSE06 puts the valence top near k = (0.72, 0.18, 0.19), so the holes' masses may differ from these.", "The gap of these bands, 0.51 eV, is well under HSE06's, 2.03, so their edges may be other states than the real ones, or have other shapes.", "The remaining notes are on the crystal's structure and ground state.", "The magnetic order is undecided, since the lowest states are too close to rank with confidence.", "The gap depends on the order: in r²SCAN and on the same k-points, another state, with opposed spins and no net moment, has a gap that is 0.05 eV wider."], "on_the_method": {"known_error": "We have no test on magnets or on bands as narrow as its electrons' and holes', whose masses depend strongly on the functional, and whose real carriers often hop as small polarons."}}, "run_times": {"this_property": ["r²SCAN single point with band energies, 5 runs (11 atoms, 240 k-points, spin-polarised): from 27 s (bands at 320 k-points) to 98 s (bands at 299 k-points) on 16 vCPUs, summing to 5.0 min.", "BoltzTraP2, band interpolation and Boltzmann transport (11 atoms, 13 bands, 339 irreducible k-points): 8 s on 4 vCPUs (AMD EPYC).", "Together these used 80 vCPU-minutes."]}}